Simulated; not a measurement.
{"material": "ZrTe₃ on AlP(001)", "family": "metallic compounds on III–V and II–VI semiconductors", "design": {"semiconductor": "AlP", "face": "(001)", "contact": "ZrTe3"}, "name": "ZrTe₃ on AlP(001)", "semiconductor": "AlP", "semiconductor_face": "(001)", "contact": "ZrTe3", "contact_structure": "relaxed from COD 1559502", "contact_space_group": "P2_1/m", "spin": "none, so any magnetic order is left out", "terminating_element": null, "segregated_element": null, "method": "Periodic cells of alternating semiconductor and contact, each with two interfaces and its own orientation of the contact, which takes the strain. The learned potential PET-MAD chose each cell's endings and arrangement. Our DFT code then relaxed all but the semiconductor's middle in r²SCAN (PAW, 480 eV). A barrier joins r²SCAN's Fermi level to the bulk's HSE06 band edges through the electrostatic potential in that middle, with spin–orbit coupling in the valence edge. It and the interface energy are means of the cell's two interfaces. The interface energy is against the bulk semiconductor and the strained contact, whose strain energy is the learned potential's, at the chemical potentials given, which are in the middle of any range that is left free, and against the pure element for any added atoms. That with no reservoir has each cell at the potentials that favour it least, of those that the two crystals allow. A relaxation has settled once its forces are under 0.12 eV/Å and the next step promises under 0.03 eV, or once they are under 0.35 eV/Å and two steps have gained under 0.03 eV.", "check_against_measurements": {"summary": "This method failed its comparison with measurements on such contacts. Against 47 published barriers of cleanly laid contacts on III–V crystals, nearly all pure metals and two on an antimony-covered face, it was 0.30 eV off (root mean square), and 0.19 eV too low on average. The difference between two contacts on one crystal was 0.22 eV off, which is worse than the 0.17 eV of predicting none, though the difference between two semiconductors under one metal did beat that. These compounds, the ordered alloys and interface energies are unchecked. So these values are this method's, and aren't known to be a real contact's.", "properties": {}}, "notes": ["every interface is clean and at 0 K; the search lets the outer 3 to 4 Å of each crystal mix, which for a reactive metal can take up most or all of the contact, as that may be only 11 Å thick", "the search is short and can miss the lowest arrangement, and the barriers have no image lowering or band bending", "the k-mesh is shifted to leave out the zone's centre, so states at a band's very edge aren't sampled; a negative barrier means that the Fermi level lies in the band, and its size is rough", "VASP supplied the band edges' small steps from the k-mesh to the true extrema, and the spin–orbit shift"], "electron_barrier_eV": 0.55, "hole_barrier_eV": 1.7, "hse06_band_gap_eV": 2.26, "interface_energy_J_per_m2": 0.63, "interface_energy_with_no_reservoir_J_per_m2": 1.32, "values_are": "means over the cells", "cells_without_a_result": 0, "barrier_standard_error_eV": 0.4, "barrier_standard_error_is": "from these cells' scatter", "chemical_potentials_against_the_elements_eV": {"Al": -0.75, "P": -0.75, "Zr": -1.65, "Te": -0.55}, "cells": [{"contact_face": "(001)", "contact_strains_percent": [-2.9, -3.2], "area_angstrom2": 89.8, "formula": "Al60P54Te36Zr8", "electron_barrier_eV": 0.95, "hole_barrier_eV": 1.3, "interface_energy_J_per_m2": 0.4, "rough_electron_barriers_at_the_semiconductors_upper_and_lower_faces_from_the_field_in_its_middle_eV": [1.09, 0.82], "k_mesh": [4, 2, 1], "largest_force_eV_per_angstrom": 0.074, "relaxation_settled": true, "thickest_mixed_layer_angstrom": 0.0, "contact_atoms": 44, "contact_atoms_over_3.6_angstrom_from_the_semiconductors": 32, "structure_from_the_learned_potential": {"lattice_angstrom": [[7.738, 0.0, 0.0], [0.0, 11.608, 0.0], [1.941, 1.303, 42.425]], "species": ["Te", "Te", "Te", "Te", "Te", "Te", "Al", "Al", "Al", "Al", "Al", "Al", "P", "P", "P", "P", "P", "P", "Al", "Al", "Al", "Al", "Al", "Al", "P", "P", "P", "P", "P", "P", "Al", "Al", "Al", "Al", "Al", "Al", "P", "P", "P", "P", "P", "P", "Al", "Al", "Al", "Al", "Al", "Al", "P", "P", "P", "P", "P", "P", "Al", "Al", "Al", "Al", "Al", "Al", "P", "P", "P", "P", "P", "P", "Al", "Al", "Al", "Al", "Al", "Al", "P", "P", "P", "P", "P", "P", "Al", "Al", "Al", "Al", "Al", "Al", "P", "P", "P", "P", "P", "P", "Al", "Al", "Al", "Al", "Al", "Al", "P", "P", "P", "P", "P", "P", "Al", "Al", "Al", "Al", "Al", "Al", "P", "P", "P", "P", "P", "P", "Al", "Al", "Al", "Al", "Al", "Al", "Te", "Te", "Te", "Te", "Te", "Te", "Te", "Te", "Te", "Te", "Te", "Te", "Te", "Te", "Zr", "Zr", "Zr", "Zr", "Te", "Te", "Te", "Te", "Te", "Te", "Te", "Te", "Zr", "Zr", "Zr", "Zr", "Te", "Te", "Te", "Te", "Te", "Te", "Te", "Te"], "cartesian_positions_angstrom": [[1.939, 7.18, -13.417], [5.807, 8.331, -13.42], [5.805, 3.298, -13.378], [1.937, 0.58, -13.365], [1.937, 3.899, -13.353], [5.807, 11.553, -13.344], [3.872, 7.742, -11.718], [0.007, 7.743, -11.718], [7.681, 3.8, -11.621], [3.931, 3.8, -11.619], [0.061, 0.066, -11.609], [3.816, 0.068, -11.61], [7.676, 5.799, -10.332], [3.934, 5.8, -10.331], [0.066, 9.678, -10.322], [3.807, 9.678, -10.322], [-0.0, 1.937, -10.182], [3.872, 1.937, -10.182], [1.936, 5.803, -8.975], [5.805, 9.675, -8.968], [5.806, 5.803, -8.876], [1.937, 9.675, -8.869], [5.805, 1.938, -8.821], [1.936, 1.934, -8.824], [5.804, 7.76, -7.556], [1.936, 7.714, -7.556], [5.804, 11.574, -7.535], [1.935, 3.904, -7.539], [5.804, 3.883, -7.498], [1.935, 11.597, -7.496], [3.876, -0.006, -6.146], [3.862, 3.876, -6.147], [3.87, 7.738, -6.166], [-0.006, -0.006, -6.146], [0.008, 3.876, -6.147], [0.001, 7.738, -6.166], [3.869, 1.935, -4.788], [3.869, 5.804, -4.788], [3.869, 9.673, -4.788], [0.0, 1.935, -4.788], [0.0, 5.804, -4.788], [0.0, 9.673, -4.788], [5.804, 9.673, -3.42], [5.804, 1.935, -3.42], [5.804, 5.804, -3.42], [1.935, 9.673, -3.42], [1.935, 1.935, -3.42], [1.935, 5.804, -3.42], [5.804, 11.608, -2.052], [5.804, 3.869, -2.052], [5.804, 7.738, -2.052], [1.935, 11.608, -2.052], [1.935, 3.869, -2.052], [1.935, 7.738, -2.052], [0.0, 7.738, -0.684], [0.0, 0.0, -0.684], [0.0, 3.869, -0.684], [3.869, 7.738, -0.684], [3.869, 0.0, -0.684], [3.869, 3.869, -0.684], [0.0, 9.673, 0.684], [0.0, 1.935, 0.684], [0.0, 5.804, 0.684], [3.869, 9.673, 0.684], [3.869, 1.935, 0.684], [3.869, 5.804, 0.684], [1.935, 5.804, 2.052], [1.935, 9.673, 2.052], [1.935, 1.935, 2.052], [5.804, 5.804, 2.052], [5.804, 9.673, 2.052], [5.804, 1.935, 2.052], [1.935, 7.738, 3.42], [1.935, 11.608, 3.42], [1.935, 3.869, 3.42], [5.804, 7.738, 3.42], [5.804, 11.608, 3.42], [5.804, 3.869, 3.42], [3.869, 3.869, 4.788], [3.869, 7.738, 4.788], [3.869, 0.0, 4.788], [7.738, 3.869, 4.788], [7.738, 7.738, 4.788], [7.738, 0.0, 4.788], [3.869, 5.804, 6.155], [3.869, 9.673, 6.155], [3.869, 1.934, 6.156], [7.738, 5.804, 6.156], [7.738, 9.673, 6.154], [7.738, 1.934, 6.156], [5.804, 5.804, 7.53], [1.934, 9.672, 7.529], [1.934, 5.804, 7.53], [5.804, 9.672, 7.529], [5.804, 1.933, 7.531], [1.934, 1.933, 7.531], [5.804, 7.739, 8.897], [1.934, 3.869, 8.896], [5.804, 3.869, 8.896], [1.934, 7.739, 8.897], [1.934, 11.605, 8.898], [5.803, 11.605, 8.898], [3.869, 3.869, 10.271], [-0.0, 7.741, 10.272], [-0.0, 3.869, 10.272], [3.869, 7.74, 10.272], [3.869, 11.604, 10.274], [0.0, 11.603, 10.273], [3.87, 1.933, 11.639], [0.0, 5.806, 11.64], [-0.0, 1.932, 11.639], [3.87, 5.805, 11.64], [-0.0, 9.67, 11.649], [3.869, 9.67, 11.649], [1.935, 1.931, 13.023], [5.804, 1.932, 13.025], [1.935, 5.804, 13.026], [5.804, 5.803, 13.027], [1.935, 9.669, 13.037], [5.804, 9.666, 13.038], [1.934, 3.866, 14.758], [5.803, 3.866, 14.76], [5.801, 11.609, 14.768], [1.932, 11.61, 14.77], [1.934, 7.73, 14.776], [5.804, 7.728, 14.778], [0.012, 8.779, 18.439], [0.013, 2.969, 18.429], [3.882, 8.78, 18.437], [3.882, 2.97, 18.428], [0.007, 5.773, 18.418], [0.006, -0.027, 18.508], [3.877, 5.774, 18.418], [3.875, -0.026, 18.509], [5.813, 10.161, 20.187], [5.814, 4.376, 20.148], [1.944, 10.161, 20.187], [1.945, 4.376, 20.148], [5.812, 7.264, 21.36], [5.814, 1.468, 21.384], [1.945, 7.264, 21.36], [1.944, 1.468, 21.384], [0.007, 10.17, 22.431], [0.008, 4.359, 22.404], [3.877, 10.169, 22.432], [3.877, 4.359, 22.405], [0.011, 7.263, 23.609], [0.011, 1.465, 23.644], [3.88, 7.264, 23.614], [3.88, 1.464, 23.644], [5.808, 0.054, 25.363], [5.812, 5.856, 25.326], [1.943, 0.055, 25.363], [1.939, 5.857, 25.327], [5.821, 8.672, 25.32], [5.819, 2.871, 25.362], [1.945, 8.673, 25.319], [1.948, 2.872, 25.36]]}, "structure_relaxed_in_r2scan": {"lattice_angstrom": [[7.738, 0.0, 0.0], [0.0, 11.608, 0.0], [1.943, 1.31, 42.492]], "species": ["Te", "Te", "Te", "Te", "Te", "Te", "Al", "Al", "Al", "Al", "Al", "Al", "P", "P", "P", "P", "P", "P", "Al", "Al", "Al", "Al", "Al", "Al", "P", "P", "P", "P", "P", "P", "Al", "Al", "Al", "Al", "Al", "Al", "P", "P", "P", "P", "P", "P", "Al", "Al", "Al", "Al", "Al", "Al", "P", "P", "P", "P", "P", "P", "Al", "Al", "Al", "Al", "Al", "Al", "P", "P", "P", "P", "P", "P", "Al", "Al", "Al", "Al", "Al", "Al", "P", "P", "P", "P", "P", "P", "Al", "Al", "Al", "Al", "Al", "Al", "P", "P", "P", "P", "P", "P", "Al", "Al", "Al", "Al", "Al", "Al", "P", "P", "P", "P", "P", "P", "Al", "Al", "Al", "Al", "Al", "Al", "P", "P", "P", "P", "P", "P", "Al", "Al", "Al", "Al", "Al", "Al", "Te", "Te", "Te", "Te", "Te", "Te", "Te", "Te", "Te", "Te", "Te", "Te", "Te", "Te", "Zr", "Zr", "Zr", "Zr", "Te", "Te", "Te", "Te", "Te", "Te", "Te", "Te", "Zr", "Zr", "Zr", "Zr", "Te", "Te", "Te", "Te", "Te", "Te", "Te", "Te"], "cartesian_positions_angstrom": [[1.935, 7.741, -13.432], [5.805, 8.36, -13.384], [5.804, 3.253, -13.381], [1.935, 0.018, -13.38], [1.934, 3.823, -13.418], [5.805, 11.626, -13.309], [3.855, 7.812, -11.697], [0.016, 7.812, -11.697], [7.752, 3.795, -11.686], [3.855, 3.795, -11.686], [0.079, 0.002, -11.582], [3.792, 0.002, -11.582], [7.697, 5.805, -10.385], [3.912, 5.805, -10.385], [0.021, 9.676, -10.234], [3.85, 9.676, -10.234], [0.016, 1.931, -10.228], [3.854, 1.931, -10.228], [1.935, 5.804, -9.007], [5.804, 9.674, -8.887], [5.804, 5.802, -8.94], [1.935, 9.678, -8.851], [5.804, 1.933, -8.88], [1.935, 1.932, -8.85], [5.804, 7.725, -7.544], [1.935, 7.703, -7.556], [5.804, 11.607, -7.519], [1.935, 3.906, -7.556], [5.804, 3.882, -7.541], [1.935, 11.608, -7.493], [3.874, -0.0, -6.142], [3.867, 3.877, -6.165], [3.867, 7.731, -6.166], [-0.005, -0.0, -6.142], [0.003, 3.877, -6.165], [0.002, 7.731, -6.166], [3.869, 1.935, -4.788], [3.869, 5.804, -4.788], [3.869, 9.673, -4.788], [0.0, 1.935, -4.788], [0.0, 5.804, -4.788], [0.0, 9.673, -4.788], [5.804, 9.673, -3.42], [5.804, 1.935, -3.42], [5.804, 5.804, -3.42], [1.935, 9.673, -3.42], [1.935, 1.935, -3.42], [1.935, 5.804, -3.42], [5.804, 11.608, -2.052], [5.804, 3.869, -2.052], [5.804, 7.738, -2.052], [1.935, 11.608, -2.052], [1.935, 3.869, -2.052], [1.935, 7.738, -2.052], [0.0, 7.738, -0.684], [0.0, 0.0, -0.684], [0.0, 3.869, -0.684], [3.869, 7.738, -0.684], [3.869, 0.0, -0.684], [3.869, 3.869, -0.684], [0.0, 9.673, 0.684], [0.0, 1.935, 0.684], [0.0, 5.804, 0.684], [3.869, 9.673, 0.684], [3.869, 1.935, 0.684], [3.869, 5.804, 0.684], [1.935, 5.804, 2.052], [1.935, 9.673, 2.052], [1.935, 1.935, 2.052], [5.804, 5.804, 2.052], [5.804, 9.673, 2.052], [5.804, 1.935, 2.052], [1.935, 7.738, 3.42], [1.935, 11.608, 3.42], [1.935, 3.869, 3.42], [5.804, 7.738, 3.42], [5.804, 11.608, 3.42], [5.804, 3.869, 3.42], [3.869, 3.869, 4.788], [3.869, 7.738, 4.788], [3.869, 0.0, 4.788], [7.738, 3.869, 4.788], [7.738, 7.738, 4.788], [7.738, 0.0, 4.788], [3.869, 5.804, 6.157], [3.869, 9.673, 6.156], [3.869, 1.934, 6.157], [7.739, 5.804, 6.157], [7.739, 9.673, 6.156], [7.739, 1.934, 6.157], [5.804, 5.804, 7.531], [1.935, 9.674, 7.531], [1.935, 5.804, 7.532], [5.804, 9.673, 7.531], [5.804, 1.934, 7.532], [1.935, 1.934, 7.532], [5.804, 7.739, 8.9], [1.935, 3.869, 8.899], [5.804, 3.869, 8.899], [1.935, 7.739, 8.9], [1.935, 11.607, 8.902], [5.804, 11.607, 8.901], [3.87, 3.869, 10.273], [0.0, 7.74, 10.274], [0.0, 3.869, 10.273], [3.87, 7.74, 10.274], [3.87, 11.606, 10.276], [-0.0, 11.606, 10.276], [3.869, 1.935, 11.644], [0.001, 5.805, 11.641], [0.001, 1.935, 11.645], [3.869, 5.805, 11.641], [0.001, 9.672, 11.65], [3.869, 9.672, 11.65], [1.935, 1.937, 13.025], [5.804, 1.936, 13.023], [1.935, 5.806, 13.021], [5.805, 5.806, 13.019], [1.935, 9.669, 13.032], [5.804, 9.67, 13.03], [1.936, 3.874, 14.757], [5.805, 3.873, 14.753], [5.804, 11.61, 14.758], [1.936, 11.61, 14.76], [1.936, 7.731, 14.766], [5.805, 7.732, 14.763], [0.008, 8.79, 18.436], [0.008, 2.98, 18.436], [3.878, 8.79, 18.436], [3.878, 2.981, 18.436], [0.008, 5.756, 18.418], [0.008, -0.044, 18.478], [3.877, 5.756, 18.418], [3.877, -0.044, 18.478], [5.812, 10.166, 20.22], [5.812, 4.371, 20.198], [1.943, 10.166, 20.22], [1.943, 4.371, 20.198], [5.811, 7.266, 21.366], [5.812, 1.468, 21.386], [1.944, 7.266, 21.366], [1.943, 1.468, 21.386], [0.008, 10.173, 22.449], [0.008, 4.365, 22.435], [3.878, 10.172, 22.45], [3.878, 4.365, 22.436], [0.008, 7.266, 23.597], [0.009, 1.469, 23.623], [3.878, 7.266, 23.602], [3.878, 1.467, 23.623], [5.811, 0.076, 25.393], [5.813, 5.883, 25.371], [1.942, 0.075, 25.392], [1.94, 5.883, 25.371], [5.815, 8.664, 25.346], [5.812, 2.863, 25.39], [1.942, 8.664, 25.346], [1.945, 2.863, 25.39]]}}, {"contact_face": "(10-1)", "contact_strains_percent": [2.4, -3.2], "area_angstrom2": 89.8, "formula": "Al54P51Te37Zr11", "electron_barrier_eV": 0.16, "hole_barrier_eV": 2.1, "interface_energy_J_per_m2": 0.86, "rough_electron_barriers_at_the_semiconductors_upper_and_lower_faces_from_the_field_in_its_middle_eV": [0.22, 0.09], "k_mesh": [4, 2, 1], "largest_force_eV_per_angstrom": 0.062, "relaxation_settled": true, "thickest_mixed_layer_angstrom": 0.0, "contact_atoms": 48, "contact_atoms_over_3.6_angstrom_from_the_semiconductors": 32, "structure_from_the_learned_potential": {"lattice_angstrom": [[7.738, 0.0, 0.0], [0.0, 11.608, 0.0], [-0.021, 5.491, 43.259]], "species": ["Te", "Te", "Te", "Te", "Te", "Te", "Te", "Te", "Te", "Zr", "Al", "Al", "Al", "Al", "Al", "Al", "P", "P", "P", "P", "P", "P", "Al", "Al", "Al", "Al", "Al", "Al", "P", "P", "P", "P", "P", "P", "Al", "Al", "Al", "Al", "Al", "Al", "P", "P", "P", "P", "P", "P", "Al", "Al", "Al", "Al", "Al", "Al", "P", "P", "P", "P", "P", "P", "Al", "Al", "Al", "Al", "Al", "Al", "P", "P", "P", "P", "P", "P", "Al", "Al", "Al", "Al", "Al", "Al", "P", "P", "P", "P", "P", "P", "Al", "Al", "Al", "Al", "Al", "Al", "P", "P", "P", "P", "P", "P", "Al", "Al", "Al", "Al", "Al", "Al", "P", "P", "P", "P", "P", "P", "Al", "Al", "Al", "Al", "Al", "Al", "P", "P", "P", "Te", "Te", "Te", "Zr", "Zr", "Te", "Te", "Te", "Te", "Te", "Te", "Te", "Zr", "Zr", "Zr", "Zr", "Te", "Te", "Te", "Te", "Te", "Te", "Te", "Te", "Te", "Te", "Te", "Te", "Te", "Te", "Zr", "Zr", "Zr", "Zr", "Te", "Te", "Te", "Te"], "cartesian_positions_angstrom": [[3.981, 9.515, -20.226], [0.096, 6.515, -17.323], [3.87, 6.351, -17.31], [5.906, 7.85, -13.623], [1.81, 7.84, -13.629], [2.069, -0.001, -13.272], [5.702, 0.011, -13.267], [2.013, 3.84, -13.35], [5.725, 3.852, -13.352], [3.86, 6.108, -12.855], [3.852, 9.438, -12.751], [-0.002, 7.765, -11.678], [0.011, 11.566, -11.655], [-0.001, 3.912, -11.659], [3.886, 0.195, -11.404], [3.873, 3.614, -11.508], [3.871, 9.69, -10.351], [3.867, 5.782, -10.351], [0.002, 9.656, -10.285], [-0.002, 5.838, -10.311], [0.004, 1.943, -10.308], [3.873, 1.961, -9.969], [1.956, 9.658, -8.941], [5.786, 9.657, -8.941], [5.802, 5.81, -8.92], [1.934, 5.812, -8.918], [1.839, 1.943, -8.793], [5.906, 1.942, -8.794], [5.791, 7.737, -7.556], [1.948, 7.739, -7.555], [5.818, 11.571, -7.526], [1.922, 11.572, -7.525], [1.916, 3.907, -7.51], [5.824, 3.906, -7.51], [3.87, -0.002, -6.154], [3.87, 3.874, -6.147], [3.87, 7.738, -6.154], [0.001, -0.016, -6.137], [0.001, 3.886, -6.123], [0.0, 7.738, -6.168], [3.869, 1.935, -4.788], [3.869, 5.804, -4.788], [3.869, 9.673, -4.788], [0.0, 1.935, -4.788], [0.0, 5.804, -4.788], [0.0, 9.673, -4.788], [5.804, 9.673, -3.42], [5.804, 1.935, -3.42], [5.804, 5.804, -3.42], [1.935, 9.673, -3.42], [1.935, 1.935, -3.42], [1.935, 5.804, -3.42], [5.804, 11.608, -2.052], [5.804, 3.869, -2.052], [5.804, 7.738, -2.052], [1.935, 11.608, -2.052], [1.935, 3.869, -2.052], [1.935, 7.738, -2.052], [0.0, 7.738, -0.684], [0.0, 0.0, -0.684], [0.0, 3.869, -0.684], [3.869, 7.738, -0.684], [3.869, 0.0, -0.684], [3.869, 3.869, -0.684], [0.0, 9.673, 0.684], [0.0, 1.935, 0.684], [0.0, 5.804, 0.684], [3.869, 9.673, 0.684], [3.869, 1.935, 0.684], [3.869, 5.804, 0.684], [1.935, 5.804, 2.052], [1.935, 9.673, 2.052], [1.935, 1.935, 2.052], [5.804, 5.804, 2.052], [5.804, 9.673, 2.052], [5.804, 1.935, 2.052], [1.935, 7.738, 3.42], [1.935, 11.608, 3.42], [1.935, 3.869, 3.42], [5.804, 7.738, 3.42], [5.804, 11.608, 3.42], [5.804, 3.869, 3.42], [3.869, 3.869, 4.788], [3.869, 7.738, 4.788], [3.869, 0.0, 4.788], [7.738, 3.869, 4.788], [7.738, 7.738, 4.788], [7.738, 0.0, 4.788], [3.866, 5.793, 6.159], [3.864, 9.687, 6.154], [3.867, 1.931, 6.202], [7.742, 5.795, 6.152], [7.742, 9.683, 6.147], [7.741, 1.932, 6.191], [5.808, 9.694, 7.482], [5.808, 5.768, 7.5], [1.929, 9.706, 7.5], [1.932, 5.763, 7.514], [5.812, 1.95, 7.567], [1.928, 1.951, 7.579], [5.807, 7.751, 8.807], [1.934, 7.754, 8.813], [5.81, 11.572, 8.94], [5.808, 3.886, 8.955], [1.925, 11.587, 8.973], [1.933, 3.879, 8.976], [3.873, 7.612, 10.132], [0.001, 7.614, 10.135], [3.88, 0.055, 10.304], [7.725, -0.036, 10.32], [7.736, 4.01, 10.335], [3.876, 3.925, 10.35], [4.135, 1.956, 11.622], [3.862, 5.882, 11.684], [7.736, 5.908, 11.704], [3.865, 9.526, 12.03], [7.732, 9.502, 12.066], [7.525, 1.951, 12.079], [5.776, 7.329, 12.893], [1.952, 7.337, 12.897], [2.352, 1.834, 13.284], [7.729, 7.009, 15.001], [3.865, 7.038, 15.021], [7.749, 12.614, 17.502], [3.87, 12.453, 17.435], [1.94, 5.314, 17.507], [5.808, 5.306, 17.55], [7.741, 7.454, 18.187], [3.868, 7.467, 18.183], [1.943, 11.609, 19.498], [5.802, 11.611, 19.479], [5.817, 9.447, 17.276], [1.926, 9.448, 17.281], [7.742, 2.183, 19.974], [3.868, 2.239, 19.804], [1.933, 6.217, 20.086], [5.797, 6.27, 20.104], [7.741, 9.622, 20.473], [3.876, 9.613, 20.467], [1.948, 11.923, 22.677], [5.79, 11.914, 22.647], [7.712, 3.86, 23.411], [3.374, 5.314, 24.964], [1.93, 7.776, 23.056], [5.849, 7.753, 23.155], [7.737, 9.943, 23.639], [3.882, 9.887, 23.633], [2.005, 2.42, 24.966], [5.817, 2.217, 25.011], [7.623, 4.226, 26.133], [3.916, 3.447, 26.952], [1.918, 8.838, 25.602], [5.809, 8.896, 25.644]]}, "structure_relaxed_in_r2scan": {"lattice_angstrom": [[7.738, 0.0, 0.0], [0.0, 11.608, 0.0], [-0.032, 5.538, 43.242]], "species": ["Te", "Te", "Te", "Te", "Te", "Te", "Te", "Te", "Te", "Zr", "Al", "Al", "Al", "Al", "Al", "Al", "P", "P", "P", "P", "P", "P", "Al", "Al", "Al", "Al", "Al", "Al", "P", "P", "P", "P", "P", "P", "Al", "Al", "Al", "Al", "Al", "Al", "P", "P", "P", "P", "P", "P", "Al", "Al", "Al", "Al", "Al", "Al", "P", "P", "P", "P", "P", "P", "Al", "Al", "Al", "Al", "Al", "Al", "P", "P", "P", "P", "P", "P", "Al", "Al", "Al", "Al", "Al", "Al", "P", "P", "P", "P", "P", "P", "Al", "Al", "Al", "Al", "Al", "Al", "P", "P", "P", "P", "P", "P", "Al", "Al", "Al", "Al", "Al", "Al", "P", "P", "P", "P", "P", "P", "Al", "Al", "Al", "Al", "Al", "Al", "P", "P", "P", "Te", "Te", "Te", "Zr", "Zr", "Te", "Te", "Te", "Te", "Te", "Te", "Te", "Zr", "Zr", "Zr", "Zr", "Te", "Te", "Te", "Te", "Te", "Te", "Te", "Te", "Te", "Te", "Te", "Te", "Te", "Te", "Zr", "Zr", "Zr", "Zr", "Te", "Te", "Te", "Te"], "cartesian_positions_angstrom": [[3.965, 9.521, -20.157], [0.089, 6.47, -17.272], [3.869, 6.329, -17.287], [5.92, 7.829, -13.633], [1.808, 7.83, -13.642], [2.064, -0.005, -13.266], [5.69, -0.004, -13.264], [2.004, 3.798, -13.352], [5.731, 3.803, -13.352], [3.863, 6.076, -12.947], [3.863, 9.386, -12.752], [0.003, 7.746, -11.684], [0.006, 11.561, -11.652], [-0.001, 3.918, -11.67], [3.878, 0.195, -11.414], [3.87, 3.668, -11.491], [3.871, 9.701, -10.349], [3.867, 5.81, -10.372], [0.003, 9.647, -10.289], [-0.001, 5.833, -10.306], [0.004, 1.943, -10.311], [3.872, 1.97, -9.989], [1.957, 9.657, -8.955], [5.786, 9.656, -8.956], [5.782, 5.814, -8.958], [1.955, 5.814, -8.957], [1.845, 1.944, -8.812], [5.899, 1.944, -8.813], [5.794, 7.735, -7.56], [1.945, 7.735, -7.559], [5.819, 11.572, -7.527], [1.922, 11.572, -7.527], [1.919, 3.911, -7.518], [5.821, 3.91, -7.519], [3.87, -0.002, -6.165], [3.87, 3.873, -6.161], [3.87, 7.738, -6.17], [0.001, -0.016, -6.148], [0.0, 3.887, -6.141], [0.0, 7.738, -6.182], [3.869, 1.935, -4.788], [3.869, 5.804, -4.788], [3.869, 9.673, -4.788], [0.0, 1.935, -4.788], [0.0, 5.804, -4.788], [0.0, 9.673, -4.788], [5.804, 9.673, -3.42], [5.804, 1.935, -3.42], [5.804, 5.804, -3.42], [1.935, 9.673, -3.42], [1.935, 1.935, -3.42], [1.935, 5.804, -3.42], [5.804, 11.608, -2.052], [5.804, 3.869, -2.052], [5.804, 7.738, -2.052], [1.935, 11.608, -2.052], [1.935, 3.869, -2.052], [1.935, 7.738, -2.052], [0.0, 7.738, -0.684], [0.0, 0.0, -0.684], [0.0, 3.869, -0.684], [3.869, 7.738, -0.684], [3.869, 0.0, -0.684], [3.869, 3.869, -0.684], [0.0, 9.673, 0.684], [0.0, 1.935, 0.684], [0.0, 5.804, 0.684], [3.869, 9.673, 0.684], [3.869, 1.935, 0.684], [3.869, 5.804, 0.684], [1.935, 5.804, 2.052], [1.935, 9.673, 2.052], [1.935, 1.935, 2.052], [5.804, 5.804, 2.052], [5.804, 9.673, 2.052], [5.804, 1.935, 2.052], [1.935, 7.738, 3.42], [1.935, 11.608, 3.42], [1.935, 3.869, 3.42], [5.804, 7.738, 3.42], [5.804, 11.608, 3.42], [5.804, 3.869, 3.42], [3.869, 3.869, 4.788], [3.869, 7.738, 4.788], [3.869, 0.0, 4.788], [7.738, 3.869, 4.788], [7.738, 7.738, 4.788], [7.738, 0.0, 4.788], [3.865, 5.795, 6.15], [3.864, 9.685, 6.146], [3.866, 1.93, 6.189], [7.744, 5.796, 6.147], [7.744, 9.683, 6.143], [7.744, 1.931, 6.18], [5.806, 9.69, 7.492], [5.807, 5.775, 7.506], [1.933, 9.703, 7.517], [1.934, 5.763, 7.528], [5.811, 1.942, 7.568], [1.93, 1.943, 7.586], [5.808, 7.749, 8.807], [1.936, 7.749, 8.812], [5.804, 11.574, 8.925], [5.803, 3.885, 8.925], [1.929, 11.592, 8.975], [1.938, 3.869, 8.97], [3.874, 7.602, 10.142], [0.002, 7.603, 10.145], [3.886, 0.043, 10.326], [7.716, -0.054, 10.316], [7.722, 4.021, 10.316], [3.89, 3.926, 10.359], [4.159, 1.955, 11.638], [3.874, 5.867, 11.682], [7.736, 5.888, 11.697], [3.864, 9.517, 12.02], [7.746, 9.496, 12.051], [7.446, 1.958, 12.038], [5.786, 7.292, 12.935], [1.956, 7.273, 12.939], [2.325, 1.923, 13.236], [7.736, 7.054, 14.995], [3.873, 7.085, 15.013], [7.748, 12.636, 17.53], [3.873, 12.515, 17.474], [1.939, 5.322, 17.525], [5.805, 5.317, 17.54], [7.74, 7.478, 18.217], [3.874, 7.489, 18.212], [1.945, 11.613, 19.514], [5.805, 11.612, 19.506], [5.817, 9.469, 17.297], [1.926, 9.469, 17.299], [7.743, 2.19, 20.002], [3.872, 2.238, 19.863], [1.94, 6.237, 20.095], [5.802, 6.243, 20.102], [7.746, 9.613, 20.482], [3.877, 9.61, 20.472], [1.939, 11.898, 22.699], [5.799, 11.891, 22.67], [7.719, 3.802, 23.365], [3.38, 5.38, 25.013], [1.928, 7.712, 23.078], [5.838, 7.711, 23.132], [7.737, 9.9, 23.62], [3.88, 9.852, 23.608], [1.986, 2.412, 24.984], [5.812, 2.202, 25.023], [7.599, 4.295, 26.062], [3.906, 3.454, 26.943], [1.938, 8.858, 25.595], [5.806, 8.873, 25.614]]}}], "notes_on_the_results": {"notes": ["the search could add or remove atoms at the chemical potentials given, as if from a reservoir, and the interface energy includes what that gained; had the two crystals been their only source, with pure elements left over, the same cells would give 1.32 J/m², or less if those elements reacted in turn"]}, "run_times": ["structure search with the learned potential PET-MAD, 2 runs (153 to 158 atoms): 726 to 799 s each on 16 vCPUs (AMD EPYC).", "r²SCAN relaxation in our DFT code, 2 runs (153 to 158 atoms): 117 to 187 s each on 16 vCPUs (AMD EPYC).", "r²SCAN single point in our DFT code (158 atoms): 494 s on 16 vCPUs (AMD EPYC).", "r²SCAN single point in our DFT code (153 atoms): 131 s on 16 vCPUs (AMD EPYC)."]}